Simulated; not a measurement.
{"formula": "Ba12PdAu5", "space_group": "C2/m", "property": "electric field gradients and quadrupole couplings", "method": {"name": "r²SCAN+rVV10", "program": "our DFT code", "known_error": "These runs use our DFT code's usual PAW data, as the ground state did."}, "notes": ["The gradients are for atoms at rest. Vzz is the tensor's principal value of largest size. A coupling is the size of eQVzz/h, for the isotope's tabulated quadrupole moment Q (Stone, IAEA, INDC(NDS)-0833, 2021). A site's number counts its element's sites in the structure's order.", "Spin–orbit coupling is left out, which can move the gradients at and beside Au. In our tests it moved some heavy elements' by next to nothing, and Bi's in Bi₂Se₃ by over half.", "The gradients are those of the magnetic state, whose order, uneven filling of the orbitals or slight distortion can give a site a gradient or an asymmetry that the structure's symmetry forbids. Where it makes a site's atoms differ, the largest is given. An NQR line leaves out the hyperfine field of that order, which would split it."], "caution": "Some of these results are doubtful; see the notes after them.", "values": {"sites": {"Ba1": {"Vzz_1e21_V_per_m2": 0.46, "asymmetry": 0.39, "isotope": "137Ba", "quadrupole_coupling_size_MHz": 2.65, "highest_NQR_line_MHz": 1.36}, "Ba2": {"Vzz_1e21_V_per_m2": 1.2, "asymmetry": 0.27, "isotope": "137Ba", "quadrupole_coupling_size_MHz": 6.85, "highest_NQR_line_MHz": 3.47}, "Ba3": {"Vzz_1e21_V_per_m2": null}, "Ba4": {"Vzz_1e21_V_per_m2": 1.21, "asymmetry": 0.24, "isotope": "137Ba", "quadrupole_coupling_size_MHz": 6.92, "highest_NQR_line_MHz": 3.49}, "Pd": {"Vzz_1e21_V_per_m2": -0.35, "asymmetry": 0.06, "isotope": "105Pd", "quadrupole_coupling_size_MHz": 5.62, "highest_NQR_line_MHz": 1.68}, "Au1": {"Vzz_1e21_V_per_m2": 5.82, "asymmetry": 0.14, "Vzz_axis": "at 52° to its shortest bond (to Ba)", "isotope": "197Au", "quadrupole_coupling_size_MHz": 76.9, "highest_NQR_line_MHz": 38.6}, "Au2": {"Vzz_1e21_V_per_m2": -3.03, "asymmetry": 0.01, "Vzz_axis": "at 57° to its shortest bond (to Ba)", "isotope": "197Au", "quadrupole_coupling_size_MHz": 40.1, "highest_NQR_line_MHz": 20.0}, "Au3": {"Vzz_1e21_V_per_m2": 5.78, "asymmetry": 0.08, "Vzz_axis": "at 55° to its shortest bond (to Ba)", "isotope": "197Au", "quadrupole_coupling_size_MHz": 76.5, "highest_NQR_line_MHz": 38.3}}}, "structure": {"cell": {"a": 8.116, "b": 14.055, "c": 15.21, "beta": 100.22}, "sites": [["Ba", "4i", 0.127, 0, 0.3812], ["Ba", "4i", 0.2853, 0, 0.8832], ["Ba", "8j", 0.1265, 0.3335, 0.3788], ["Ba", "8j", 0.201, 0.1621, 0.1168], ["Pd", "2a", 0, 0, 0], ["Au", "2d", 0, 0.5, 0.5], ["Au", "4g", 0, 0.3333, 0], ["Au", "4h", 0, 0.1676, 0.5]], "relaxed_in": "r²SCAN+rVV10", "starting_structure": "a calculated one from the Alexandria database"}, "ground_state": {"method": "r²SCAN+rVV10", "program": "our DFT code", "energy_above_hull_meV_per_atom": 17, "magnetic_order": "ferromagnetic"}, "notes_on_the_results": {"notes": ["In 10²¹ V/m², Vzz comes out as −0.15 (asymmetry 0.39) at Ba3. That isn't given as a value, since it changes much with the k-points.", "At Au2, a coarser mesh of k-points changes the gradient by 5%.", "The gradient at Pd is what is left of large parts that cancel. In our repeats of gradients over 0.3 × 10²¹ V/m² that passed our other checks, our DFT code's and VASP's sizes differed by over a quarter at 3 of 36 sites of Pd.", "The gradient at Au1, Au2 and Au3 is less sure than the known error says. Those of linear gold(I) were 11 to 38% too small, and those of square-planar gold(III) up to 1.9 mm/s off, most of all where the measured one is near zero.", "At Ba1, Ba2, Ba4 and Pd, a coarser mesh of k-points may change the gradient by up to a quarter, or by 0.04 × 10²¹ V/m² where it is small.", "The remaining notes are on the crystal's structure and ground state.", "DFT often gives a metal weak moments that the real one lacks, so this one's may not be real."]}, "run_times": {"this_property": ["Our DFT code, r²SCAN+rVV10 single point with electric field gradients (18 atoms, 252 k-points, spin-polarised): 14 min on 16 vCPUs (Intel Xeon).", "Our DFT code, r²SCAN+rVV10 single point with electric field gradients on a coarser k-mesh as a check (18 atoms, 135 k-points, spin-polarised): 7.3 min on 16 vCPUs (Intel Xeon).", "Together these used 5.7 vCPU-hours."]}}